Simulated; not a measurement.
{"formula": "Tl2CaCdF6", "space_group": "P4/mmm", "property": "relaxed structure and formation energy", "method": {"name": "r²SCAN", "program": "our DFT code", "known_error": "On oxides and halides in our tests, it missed measured formation enthalpies by 0.07 eV per atom and volumes by 1% on average. Its competing phases and elements may have used any of our builds. Put on one zero, their energies agreed within 0.13 meV per atom in nine of ten, but about one magnetic run in fifty ended in another state."}, "notes": ["A learned potential took the relaxation's first steps, and DFT finished it. No distortion of lower symmetry was looked for, except any that an order of spins or orbitals brings, so the crystal may be unstable against one.", "The values with spin–orbit coupling rest on a further run, with no atom moved. All the others leave it out. In our tests on six compounds, our DFT code and VASP differed by 0.01 eV per atom on average in the coupling's effect on the formation energy.", "The hull is built from a list of measured and predicted phases of these elements, in the same method. Most of those were relaxed by a learned potential and then loosely by DFT, which in a few left the potential's cell as it was.", "Without spin–orbit coupling, which lowers free atoms of Tl, Pb, Bi and Po, the cohesive energy is too high.", "A label such as F1 counts that element's sites, in the structure's order.", "The formation energy is relative to hcp Tl, fcc Ca, hcp Cd and F₂ molecules.", "Our list of phases has no other structure of this formula, so none was compared.", "Without spin–orbit coupling, the gap in r²SCAN of a halide of Tl or Pb is typically about 10% too narrow.", "With spin–orbit coupling a gap in r²SCAN is usually too narrow, so it needn't be nearer the real one than the gap without."], "values": {"formation_energy_eV_per_atom": -2.755, "energy_above_hull_meV_per_atom": 25, "cohesive_energy_eV_per_atom": 4.01, "band_gap_eV": 4.37, "gap_is_direct": false, "least_direct_gap_eV": 4.65, "density_g_per_cm3": 6.47, "volume_Å3_per_atom": 17.34, "magnetic_order": "none", "formation_energy_with_spin_orbit_eV_per_atom": -2.713, "band_gap_with_spin_orbit_eV": 4.19, "least_direct_gap_with_spin_orbit_eV": 4.47, "dimensions_of_bonding": 3, "is_polar": false, "nearest_neighbours_Å": {"Cd–F": 2.19, "Ca–F": 2.21, "Tl–F": 3.09}, "neighbours": {"Tl": "12 F (4 at 3.09, 4 at 3.13 and 4 at 3.16 Å) [TlF₁₂ cuboctahedron]", "Ca": "6 F (4 at 2.21 and 2 at 2.23 Å) [CaF₆ octahedron]", "Cd": "6 F (2 at 2.19 and 4 at 2.21 Å) [CdF₆ octahedron]", "F1": "2 Cd at 2.21 Å (180° apart) and 4 Tl at 3.09 Å", "F2": "2 Ca at 2.21 Å (180° apart) and 4 Tl at 3.16 Å", "F3": "1 Cd at 2.19 Å, 1 Ca at 2.23 Å and 4 Tl at 3.13 Å"}, "shortest_distances_of_other_pairs_Å": {"Tl–Cd": 3.81, "Tl–Ca": 3.86}, "lowest_mixture_of_other_formulas": [{"formula": "TlCdF3", "space_group": "Pbam", "share_of_atoms": 0.5, "formation_energy_eV_per_atom": -2.26, "structure_is_from": "the Materials Project"}, {"formula": "CaF2", "space_group": "Fm-3m", "share_of_atoms": 0.3, "formation_energy_eV_per_atom": -4.245, "structure_is_from": "the Materials Project"}, {"formula": "TlF", "space_group": "Pbcm", "share_of_atoms": 0.2, "formation_energy_eV_per_atom": -1.882, "structure_is_from": "the Materials Project"}], "energy_above_that_mixture_meV_per_atom": 25}, "structure": {"cell": {"a": 4.43, "c": 8.839}, "sites": [["Tl", "2g", 0, 0, 0.2555], ["Ca", "1c", 0.5, 0.5, 0], ["Cd", "1d", 0.5, 0.5, 0.5], ["F", "2e", 0, 0.5, 0.5], ["F", "2f", 0, 0.5, 0], ["F", "2h", 0.5, 0.5, 0.2519]], "relaxed_in": "r²SCAN", "before_relaxation": {"source": "a calculated one from the Alexandria database", "space_group": "P4/mmm", "cell": {"a": 4.502, "c": 8.997}, "sites": [["Tl", "2g", 0, 0, 0.253], ["Ca", "1c", 0.5, 0.5, 0], ["Cd", "1d", 0.5, 0.5, 0.5], ["F", "2e", 0, 0.5, 0.5], ["F", "2f", 0, 0.5, 0], ["F", "2h", 0.5, 0.5, 0.2512]]}}, "notes_on_the_results": {"notes": ["Through its 12 F, Tl shares faces with 6 Tl, 4 Ca and 4 Cd, and corners with 12 Tl. Through its 6 F, Ca shares faces with 8 Tl, and corners with 4 Ca (Ca–F–Ca 180°) and 2 Cd. Through its 6 F, Cd shares faces with 8 Tl, and corners with 2 Ca and 4 Cd (Cd–F–Cd 180°).", "No moments survive from a start with parallel spins.", "The band gap is indirect, from A to Γ. The least direct gap lies at Γ."]}, "run_times": {"relaxation_and_ground_state": ["The learned potential PET-MAD, first guess at the structure, which DFT may not use (10 atoms): 16 s on 4 vCPUs (Intel Xeon).", "Our DFT code, r²SCAN single point, 2 runs (10 atoms, 75 k-points): 4 s and 5 s (spin-polarised) on 4 vCPUs (AMD EPYC).", "Our DFT code, r²SCAN relaxation, 2 runs (10 atoms): 5 s (75 k-points, 5 steps) and 7 s (216 k-points, 2 steps) on 4 vCPUs (AMD EPYC).", "Our DFT code, r²SCAN single point with band energies, 2 runs (10 atoms, 75 k-points): 4 s (bands at 9 k-points) and 6 s (bands at 59 k-points) on 4 vCPUs (AMD EPYC).", "Our DFT code, r²SCAN+SOC single point with band energies, 2 runs (10 atoms, 75 k-points): 4 s (bands at 11 k-points) and 24 s (with a search for the band edges over many further k-points) on 16 vCPUs.", "Together these used 11 vCPU-minutes."]}}